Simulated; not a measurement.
{"formula": "Ti5Si2Sb", "space_group": "I4/mcm", "property": "optical response and colour of a metal", "method": {"name": "r²SCAN", "program": "dft", "known_error": "In our tests on 21 metals, its reflectance near 633 nm missed the measured one by 4 percentage points in the median, but by 19 to 28 in copper, TiN and AuAl₂, and in an earlier test by 38 in VN."}, "notes": ["The spectrum is that of independent particles, without local fields or spin–orbit coupling. The free electrons' damping isn't calculated, but taken as 0.1 eV. The transitions between bands are smeared by 0.1 eV, and their lifetimes, which would smooth peaks and dips, are left out.", "A reflectance is a flat surface's at normal incidence, and the colour is that of its mirror reflection in daylight. They and ε are means over polarisations. The film is free-standing and has that mean ε, and the sunlight is AM1.5G. The sphere is far smaller than the wavelength, and a value for a range is a mean over photon energy.", "The lowest plasmon is taken as the first energy at which ε₁ rises through zero with an ε₂ under 2, or under 5 if that zero is sharp. The strongest peak of energy loss can lie far higher. Over 8 eV ε₁ often grazes zero, so the plasmon can be many eV wide, and another zero could have counted. Its energy hasn't been tested against measurement."], "values": {"unscreened_plasma_energy_of_free_electrons_eV": 2.43, "least_unscreened_plasma_energy_over_polarisations_eV": 2.12, "polarisation_of_plasmon_and_onset": "along c", "lowest_plasmon_eV": 18.32, "interband_onset_eV": null, "reflectance_percent": {"450 nm": 43, "550 nm": 50, "633 nm": 48, "650 nm": 48}, "permittivity_at_633_nm": {"ε1": 5.0, "ε2": 18}, "interband_ε2": {"0.5 eV": 72, "0.75 eV": 37, "1 eV": 24, "1.25 eV": 22, "1.5 eV": 19, "2 eV": 19, "3 eV": 12, "5 eV": 9.6}, "colour_CIELAB": {"L*": 75, "a*": -1, "b*": 6, "C*": 6}, "sunlight_absorbed_by_an_opaque_piece_percent": 48, "daylight_through_a_10_nm_film_percent": 27, "width_of_hyperbolic_range_eV": 0.0, "absorption_of_a_small_sphere_in_water_um2_per_um3": {"400 to 700 nm": 16, "700 to 1350 nm": 6.3}, "mean_interband_ε2_from_800_to_2500_nm": 31}, "structure": {"cell": {"a": 6.607, "c": 12.061}, "sites": [["Ti", "4c", 0, 0, 0], ["Ti", "16l", 0.1642, 0.6642, 0.1417], ["Si", "8h", 0.3686, 0.8686, 0], ["Sb", "4a", 0, 0, 0.25]], "relaxed_in": "r²SCAN", "starting_structure": "a calculated one from the Alexandria database"}, "ground_state": {"method": "r²SCAN", "program": "dft", "energy_above_hull_meV_per_atom": 6, "magnetic_order": "none"}, "notes_on_the_results": {"notes": ["The free electrons' plasma energy is 2.43 eV (2.1 across c and 3.0 along c). The plasmon is given for light polarised along c, where the crystal conducts best. That polarisation's ε₁ first rises through zero at 1.03 eV, but with an ε₂ of 18 that is too damped to count as a plasmon. The lowest zero that is sharp, or has little loss, is the plasmon at 18.32 eV.", "For light polarised along c, the ε₂ of the transitions between bands is already over 1 at 0.3 eV, the lowest energy that is looked at, so no onset is given. A clear window, in which it stays under 1 just above the plasmon, is looked for only where the plasmon lies under 5 eV.", "The absorption of a small sphere of it in water has no strong, clear peak between 0.5 and 5 eV, but rises to 44 μm² per μm³ by 5 eV. The sphere's plasmon needs ε₁ near −3.5 and a small ε₂.", "From 6.36 eV to 6.77 eV, ε₁ is negative for one polarisation and positive for another, and that is the widest of several such stretches. But to count as hyperbolic it has to be larger in size than ε₂ in both, and no such range is 0.05 eV wide. Within that stretch it comes nearest at 6.64 eV, where ε is 0.81 + 9.0i across c and −2.0 + 10i along c."]}, "run_times": {"this_property": ["r²SCAN single point with independent-particle optics (16 atoms, 245 k-points, 214 bands, k·p interpolation between the k-points): 2.2 min on 4 vCPUs (AMD EPYC)."]}}